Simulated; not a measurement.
{"formula": "PbBiO(PO4)", "space_group": "P-1", "property": "lattice thermal conductivity", "of": {"temperature_K": 600}, "method": {"name": "the phonons' Boltzmann equation with three-phonon, four-phonon and isotope scattering, and wave-like tunnelling between branches, on forces from r²SCAN", "program": "The DFT code, phono3py 4.13 and FourPhonon 1.3, with our own scripts for the force constants", "known_error": "In our tests near 300 K, some in PBEsol, crystals that were too anharmonic for this method or had imaginary modes came out at 0.3 to 4 times the measured value."}, "notes": ["The crystal is taken as perfectly ordered, and any mixing of its elements on one kind of site, as in a solid solution, would usually lower the conductivity, and greatly if their masses differ widely.", "Wavevectors q are in the reciprocal axes of the conventional cell.", "The vibrations are calculated without spin–orbit coupling, which can shift them with such heavy atoms.", "The remaining notes are on the crystal's structure and ground state.", "With spin–orbit coupling a gap in r²SCAN is usually too narrow, so it needn't be nearer the real one than the gap without."], "caution": "Some of these results are doubtful; see the notes after them.", "structure": {"cell": {"a": 5.894, "b": 6.939, "c": 6.992, "alpha": 106.97, "beta": 108.67, "gamma": 102.01}, "sites": [["Pb", "2i", 0.1634, 0.1181, 0.3257], ["Bi", "2i", 0.3863, 0.7293, 0.9464], ["P", "2i", 0.186, 0.6581, 0.3615], ["O", "2i", 0.0211, 0.2384, 0.6394], ["O", "2i", 0.0619, 0.42, 0.2024], ["O", "2i", 0.2604, 0.9941, 0.9619], ["O", "2i", 0.3414, 0.6695, 0.5912], ["O", "2i", 0.3737, 0.781, 0.2907]], "relaxed_in": "r²SCAN", "starting_structure": "a calculated one from the Materials Project"}, "values": {"conductivity_W_per_m_K": null}, "ground_state": {"method": "r²SCAN", "program": "dft", "energy_above_hull_meV_per_atom": 0, "magnetic_order": "none"}, "notes_on_the_results": {"notes": ["The conductivity isn't settled, since at 600 K the calculated widths of its phonons are on average 12.7% of their frequencies, and we trust this perturbation theory only up to 8%. Without four-phonon scattering, whose calculated rates are unsure once they are so high, the mean width would be 7.8%. The fitted force constants give no imaginary phonon.", "The solution itself came to 0.93 W/(m K), as a mean over directions. That and the figures below may be far off, and count as no values. In our tests, crystals that were too anharmonic mostly came out at 0.4 to 0.9 times their measured conductivities, but CuI at 4 times. The force constants were fitted to the forces in 142 randomly displaced supercells, with Born charges found by perturbation theory with r²SCAN.", "By direction, the solution came to 0.87 W/(m K) along a, 0.86 along b and 1.00 along c, and its principal values are 0.77, 0.99 and 1.02. The lowest lies 38° from b.", "The heat capacity is 2.45 MJ/(m³ K). In displacements as large as classical thermal motion's, the cubic forces are 19% of the harmonic ones. The strongest bonds set that figure, which says little of a loosely held atom. Over all the modes, most of which carry little heat, the phonons' widths are on average 12.7% of their frequencies, and would be 7.8% without four-phonon scattering. Four-phonon collisions make 30% of the scattering of those that carry the heat.", "Half of the heat is carried by phonons below 34 cm⁻¹, and nine tenths below 410, in a spectrum that reaches 1072 and whose widest gap runs from 591 to 929. Half is carried by free paths of over 4.3 nm, in modes that hold 0.85% of the heat capacity. Half is carried by phonons that are faster than 1.8 km/s, and half by those that live longer than 2.4 ps. These medians follow whichever modes still carry the heat, so more scattering can raise them.", "By frequency, in steps of 100 cm⁻¹ from zero, the shares of the heat are 72, 6, 8, 3, 3 and 5%, with 3% above 600. By branch, counted from the lowest at each wavevector, the first 6 carry 26, 23, 15, 1, 1 and 1%, and the other 42 together 33%.", "These are the 8 modes with the largest shares of the heat on this mesh of 441 wavevectors, each with its number of equivalent wavevectors, its frequency, speed and lifetime, and their joint share: branch 1 at q = (0, 1/7, 0), ×2, 13 cm⁻¹, 2.0 km/s, 24 ps, 3.1%; branch 2 at q = (0, 0, 1/7), ×2, 20 cm⁻¹, 2.8 km/s, 9.7 ps, 2.4%; branch 3 at q = (1/9, 0, 0), ×2, 24 cm⁻¹, 3.5 km/s, 5.5 ps, 1.9%; branch 2 at q = (0, 1/7, 0), ×2, 17 cm⁻¹, 2.2 km/s, 12 ps, 1.9%; branch 1 at q = (1/9, 0, 0), ×2, 10 cm⁻¹, 1.6 km/s, 24 ps, 1.8%; branch 3 at q = (0, 1/7, 0), ×2, 27 cm⁻¹, 3.4 km/s, 4.9 ps, 1.8%; branch 2 at q = (1/9, 0, 0), ×2, 13 cm⁻¹, 1.9 km/s, 16 ps, 1.7%; branch 3 at q = (0, 0, 1/7), ×2, 31 cm⁻¹, 3.6 km/s, 4.3 ps, 1.7%. The modes nearest Γ also stand for the longer waves that the mesh misses, so their shares, and those of the lowest frequencies, depend on the mesh. The four-phonon rates are sampled at random, so the lifetime and share of a mode that is scattered mostly that way can be far off.", "It would be 25% higher without four-phonon scattering, the same with one isotope of each element, and the same by relaxation times, which treat every collision as resisting the flow. Tunnelling between modes gives 52% of it, or 0.49 W/(m K), which is left out of the shares of the heat above. Our own correction for the longest sound waves, which phono3py's mesh samples poorly, gives 7% of the conductivity. In grains of 100 nm, whose walls scatter every phonon, it is 0.88 W/(m K), or 95% as much. That includes 0.49 W/(m K) of tunnelling, which was calculated again with the walls' scattering added to the modes' widths. Of the heat in those grains, tunnelling aside, half is carried below 37 cm⁻¹ and nine tenths below 424, and the lowest three branches carry 60%. With tunnelling, the conductivity within such a grain is 0.83 W/(m K) along a, 0.82 along b and 0.95 along c. Tunnelling isn't calculated again for the mean values without four-phonon scattering and with one isotope of each element, but is held at 0.49 W/(m K).", "By the fitted force constants, the lowest optical mode at Γ is 49 cm⁻¹, with 84% of its kinetic energy on Pb and 10% on Bi; and the lowest mode of the waves that double the cell, at q = (1/2, 0, 0), is 30 cm⁻¹, with 52% of its kinetic energy on Pb, 27% on Bi and 14% on O. Under 40 cm⁻¹ the fit can be off by tens of cm⁻¹, and can hide a weak instability. A mode can be low because its atoms are heavy, so these shares needn't show which atom is held most loosely.", "At 600 K its phonons are strongly damped. Heat then also shifts their frequencies, which is left out, and can change the value by a third or more.", "A separate calculation of its harmonic spectrum, by frozen waves, found no imaginary mode at its own wavevectors.", "The remaining notes are on the crystal's structure and ground state.", "Without spin–orbit coupling, a wide gap in r²SCAN of an oxide of Bi is typically within about 10% of the measured edge of absorption."]}, "run_times": {"this_property": ["Drawing of randomly displaced supercells: 2 s on 4 vCPUs (Intel Xeon).", "r²SCAN single point, 100 runs: from 9 s (48 atoms, 2×2×2 k-mesh) to 28 s (80 atoms, 9 k-points) on 16 vCPUs, summing to 25 min.", "r²SCAN single point, 46 runs: from 13 s (48 atoms, 4 k-points) to 46 s (64 atoms, 4 k-points) on 4 vCPUs (AMD EPYC), summing to 17 min.", "r²SCAN DFPT permittivity and Born charges with their ground state (16 atoms, 48 k-points, further k-points of its own for the field's response): 17 s on 16 vCPUs (AMD EPYC).", "phono3py and FourPhonon, phonon Boltzmann transport with three-phonon scattering and randomly sampled four-phonon processes, after a fit of force constants to given forces (16 atoms, 441 three-phonon q-points): 8.7 min on 16 vCPUs (Intel Xeon).", "Together these used 10 vCPU-hours."]}}